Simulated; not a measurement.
{"formula": "Mg2Pb", "space_group": "Fm-3m", "property": "sound speeds, the Debye temperature, and rough estimates of the thermal conductivity", "method": {"name": "Christoffel's equation for sound, starting from the crystal as relaxed in revTPSS", "program": "VASP 6.6.1", "run_in": "revTPSS", "by_quantity": ["Debye temperature, longitudinal speed of sound, transverse speed of sound: revTPSS, from the elastic constants"], "in_general": "The elastic constants, from strained cells in the ground state's own method, give the speeds and the Debye temperature. Cahill's model gives the conductivity of a glass, and Slack's formula a rough one for the crystal, with no scattering calculated and the anharmonicity guessed from Poisson's ratio. In our test on 51 measured crystals, with r²SCAN's elastic constants, Slack's was typically off by a factor of 2.6, either way. The ground state's own program gives the stresses. Our own scripts fit the elastic constants to them, and apply the published formulas."}, "structure": {"cell": {"a": 6.851}, "sites": [["Mg", "8c", 0.25, 0.25, 0.25], ["Pb", "4a", 0, 0, 0]], "relaxed_in": "revTPSS", "starting_structure": "a measured one from the Crystallography Open Database"}, "values": {"longitudinal_sound_speed_of_a_polycrystal_in_km/s": 3.71, "shear_sound_speed_of_a_polycrystal_in_km/s": 2.16, "Debye_mean_of_the_sound_speeds_in_km/s": 2.39, "highest_sound_speed_in_any_direction_in_km/s": 3.8, "lowest_sound_speed_in_any_direction_in_km/s": 1.99, "acoustic_impedance_of_a_polycrystal_in_MRayl": 19.6, "Debye_temperature_from_the_elastic_constants_in_K": 238, "least_lattice_thermal_conductivity_at_300_K_by_Cahill's_model_in_W/(m_K)": 0.48, "lattice_thermal_conductivity_at_300_K_by_Slack's_formula_in_W/(m_K)": null}, "notes_on_the_results": {"notes": ["Sound, from the elastic constants by VASP's revTPSS: in a polycrystal 3.71 km/s lengthwise and 2.16 in shear, from a bulk modulus of 39.6 GPa, a shear modulus of 24.7 GPa and a density of 5.29 g/cm³. Its acoustic impedance is 19.6 MRayl.", "The three waves' speeds in km/s are 3.58, 2.28 and 2.28 along a. Over all directions they range from 1.99 to 3.80.", "Debye temperature: 238 K, from a mean speed of 2.39 km/s, which is over the single crystal's directions and weights the slowest waves most.", "Cahill's model gives 0.48 W/(m K) at 300 K for the conductivity that its lattice would have as a glass, which is roughly the least that it could have.", "In revTPSS it is a metal, whose electrons carry and scatter heat, so Slack's estimate is left out."]}, "run_times": {"this_calculation": ["The learned potential PET-OMat, finite-difference Hessian to precondition DFT's relaxation, 2 runs (3 atoms): 12 s each on 4 vCPUs (AMD EPYC).", "VASP, revTPSS relaxation in a fixed cell for the elastic constants, 2 runs (3 atoms, 15×15×15 k-mesh): 2.4 min (2 steps) and 4.7 min (3 steps) on 16 vCPUs (AMD EPYC).", "Together these used 1.9 vCPU-hours."]}}